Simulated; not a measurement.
{"capacitor": "A film of polar (Pca2₁) Hf₀.₅Zr₀.₅O₂ (001), 8 cation planes thick, at the polar bulk's lattice, between W(111) electrodes", "model": "It's a periodic stack at 0 K, which starts as one domain with abrupt, coherent interfaces, though the search may move their outermost anions. One slab of the electrode joins the film's top to the next image's bottom, which shorts the capacitor. The cell's area is 79.2 Å², each plane has 6 of the film's cations, and the electrodes are strained onto it. The alloy is one ordered arrangement, with the same composition in every layer, so its gap can differ from a random alloy's. Unless a change is named, the film starts stoichiometric, with each face ending in half of a plane of O, one for each outermost cation. Polarisation is counted from the cubic fluorite's, with every O kept between its two planes of cations.", "method": "Plane-wave PAW DFT in VASP 6.6.1 at 520 eV, with 3 irreducible k-points, Gaussian smearing of 0.15 eV and no spin. For each face the learned potential PET-MAD proposed structures, from a basin-hopping search of the registry and the outermost atoms' places, at one orientation of the electrode. Where it found several low ones, they were ranked by three DFT steps each, in a film of 6 cation planes whose middle was held as in the bulk. The whole stack's atoms and its third cell vector were then relaxed in r²SCAN+rVV10, with PET-MAD proposing the steps. Every other method is a single point on that structure. A barrier is the distance from the Fermi level to the film's band edge, extrapolated to its outermost cations along the straight line of the electrostatic potential at its middle's atoms, whose slope is the field. In a polar (001) fluorite that line is fitted with a tail from each face, which falls to 31% a plane, so its field is the one that the middle would have without the faces' distortions. r²SCAN+rVV10's edges are those of a crystal that repeats the film's middle, on a Γ-centred mesh and without spin–orbit coupling. Each other method's edges are those, moved by its difference from r²SCAN+rVV10 in the bulk. r²SCAN+rVV10, PBEsol, LDA and RPBE, whose gaps are too small, are each self-consistent in the whole stack, as is TASK, whose gap is wider. The values with HSE06's edges keep r²SCAN+rVV10's potential and Fermi level in the stack. The polarisation is the Berry phase of the crystal that repeats the middle, and the displacement field adds the electrons' response to the film's field, by PBEsol's optical permittivity. A layer's offset is null where it lacks a fifth or more of the bulk's anions. A contact is a pair within 1.2 times the sum of its covalent radii, and isn't a bond where anions lie between two metals.", "known_errors": "These ideal interfaces miss our marks against measured ones, which are rough, oxidised and full of defects. Our 52 barriers with HSE06's edges are a mean of 0.6 eV (28%) off, counting three that we couldn't calculate as wholly wrong, and their changes between electrodes 0.47 eV (94%), with 71% of signs right. In GaN the Fermi level always came out too near the valence band, by up to 1.2 eV. In our own tests, HSE06 in the whole stack differed from its edges alone by a mean of 0.15 eV, and by up to 0.7 (25%). An electrode twice as thick moved two stacks' barriers by up to 0.07 eV (3%), and Quantum ESPRESSO matched VASP's PBEsol barriers to a mean of 0.01 eV (under 1%). The barriers' changes on switching also miss our mark. Eight are a mean of 0.7 eV (130%) from measured ones, which is worse than guessing no change. SrRuO₃'s screening length on BaTiO₃ is 2.1 and 3.4 times two measured ones. An electrode twice as thick moved two stacks' changes by 0.05 eV (14 and 10%). Faces of nearly the same energy can have very different barriers, and the search can miss a lower one. Between HfO₂, Hf₀.₅Zr₀.₅O₂ and ZrO₂ on one electrode, beyond the usual shift between those films, 30% of the barriers differed by over 0.25 eV (14% of their mean), and the worst by 2.5 eV, which can reverse the change on switching. So such a difference may come from the face that was found, and not from the film or electrode.", "numerical_checks": "The relaxation took 15 DFT points, and left a largest force of 0.021 eV/Å. With the faces' tails fitted, r²SCAN+rVV10's voltage across the film, as the top's barrier less the bottom's, is 0.91 V, where a plain line gives 0.61. A single point with spin ended with no moment over 0.05 µB. A finer k-mesh moves PBEsol's barriers by up to 0.006 eV (0.2% of its gap), and the voltage across the film from 0.884 to 0.875 V (by 1%).", "doubts": ["The electrode is strained by up to 6.7%."], "the_film's_bulk": {"lattice": "stress-free", "atoms_in_its_cell": 12, "that_cell's_r²SCAN+rVV10_edges_A": [5.245, 5.035, 5.057], "angles_deg": [90.0, 90.0, 90.0], "gaps_eV": {"r²SCAN+rVV10": 4.59, "PBEsol": 4.03, "LDA": 3.97, "RPBE": 4.14, "TASK": 5.33, "HSE06": 5.75}, "the_polar_phase's_r²SCAN+rVV10_polarisation_across_the_film_uC_per_cm2": 54.7, "its_PBEsol_optical_permittivity": 5.22}, "the_electrodes": {"crystal": "bcc W", "face": "W(111)", "r²SCAN+rVV10_bulk_a_b_c_A": [3.153, 3.153, 3.153], "principal_strains_to_fit_the_film_percent": [-1.3, -6.7], "atomic_planes": 9, "atoms_in_its_first_plane": {"W": 5}}, "on_switching": {"about": "The downward state is the upward one inverted. Each polarity has its own lowest interfaces, so these include any change in their bonding or registry, which a real electrode may not follow. The effective screening length is ε₀ times the barrier's change over the displacement field's, and is negative where that bonding outweighs the imperfect screening.", "either_electrode": {"electron_barrier_with_the_polarisation_pointing_away_less_towards_it_eV": {"r²SCAN+rVV10": -0.91, "PBEsol": -0.88, "LDA": -0.88, "RPBE": -0.9, "TASK": -1.01, "the_methods_agree_in_sign": "yes", "PBEsol_on_a_finer_k-mesh": -0.88}, "r²SCAN+rVV10_effective_screening_length_A": -0.062}}, "polarised_upwards": {"outcome": "It stays polar, with 115% of the bulk's polarisation across its middle.", "between_the_outermost_cation_planes_A": 17.52, "barriers_at_the_bottom_and_top_eV": {"HSE06's edges on r²SCAN+rVV10's line-up": {"for_electrons": [1.89, 2.8], "for_holes": [3.9, 2.99]}, "r²SCAN+rVV10": {"for_electrons": [1.47, 2.38], "for_holes": [3.16, 2.25]}, "PBEsol": {"for_electrons": [1.21, 2.09], "for_holes": [2.86, 1.97]}, "LDA": {"for_electrons": [1.15, 2.03], "for_holes": [2.86, 1.98]}, "RPBE": {"for_electrons": [1.27, 2.17], "for_holes": [2.91, 2.01]}, "TASK": {"for_electrons": [1.74, 2.75], "for_holes": [3.62, 2.61]}, "PBEsol_on_a_finer_k-mesh": {"for_electrons": [1.21, 2.09], "for_holes": [2.85, 1.97]}}, "upward_field_in_the_film_MV_per_cm": {"r²SCAN+rVV10": 5.2, "PBEsol": 5.0, "LDA": 5.0, "RPBE": 5.1, "TASK": 5.8}, "r²SCAN+rVV10_in_the_middle": {"upward_polarisation_of_its_structure_at_no_field_uC_per_cm2": 62.8, "upward_displacement_field_uC_per_cm2": 65.2, "strain_across_the_film_percent": -0.5}, "r²SCAN+rVV10_cation_planes_from_the_bottom": {"height_A": [0.0, 2.52, 5.05, 7.58, 10.1, 12.61, 15.09, 17.52], "cations'_offset_above_their_layer's_anions_A": [null, 0.31, 0.32, 0.33, 0.33, 0.34, 0.35, null], "that_offset_in_the_bulk_A": [0.29, 0.29, 0.29, 0.29, 0.29, 0.29, 0.29, 0.29], "states_at_the_Fermi_level_per_eV_and_cation": [0.063, 0.0028, 0.0002, 2e-05, 5.6e-05, 0.00088, 0.0087, 0.19], "cations'_mean_Bader_charge_e": [2.57, 2.67, 2.67, 2.67, 2.67, 2.67, 2.67, 2.32]}, "r²SCAN+rVV10_interfaces": {"bottom": {"outermost_cations_to_the_electrode's_first_plane_A": 2.95, "that_plane's_buckling_A": 0.18, "outermost_non-metals'_heights_beyond_those_cations_A": {"O": [1.07, 1.11, 1.16, 1.18, 1.2, 1.73]}, "contacts_from_the_film_to_the_electrode": [{"pair": "O–W", "per_nm2": 8.8, "shortest_and_mean_A": [1.88, 2.01]}, {"pair": "Hf–W", "per_nm2": 10.1, "shortest_and_mean_A": [3.45, 3.73]}, {"pair": "Zr–W", "per_nm2": 8.8, "shortest_and_mean_A": [3.46, 3.69]}], "Bader_charge_of_the_electrode's_nearer_half_e_per_nm2": 2.63, "outermost_non-metals'_mean_Bader_charges_e": {"O": -1.27}, "search": "PET-MAD relaxed 192 structures, and DFT tried 4. In J/m² over the chosen one they had 0.00, 0.05, 0.10, 0.11 in r²SCAN+rVV10, roughly, and 0.00, 0.03, 0.08, 0.08 on PET-MAD."}, "top": {"outermost_cations_to_the_electrode's_first_plane_A": 2.17, "that_plane's_buckling_A": 0.31, "outermost_non-metals'_heights_beyond_those_cations_A": {"O": [-0.2, 0.16, 0.19, 0.21, 0.28, 0.83]}, "contacts_from_the_film_to_the_electrode": [{"pair": "O–W", "per_nm2": 7.6, "shortest_and_mean_A": [1.97, 2.11]}, {"pair": "Zr–W", "per_nm2": 16.4, "shortest_and_mean_A": [2.89, 3.36]}, {"pair": "Hf–W", "per_nm2": 18.9, "shortest_and_mean_A": [2.93, 3.46]}], "the_film_is_reconstructed_here": "Its atoms under the outermost cations lie up to 0.6 Å from the bulk's sites.", "Bader_charge_of_the_electrode's_nearer_half_e_per_nm2": -0.67, "outermost_non-metals'_mean_Bader_charges_e": {"O": -1.28}, "search": "PET-MAD relaxed 192 structures, and DFT tried 4. In J/m² over the chosen one they had 0.00, 0.15, 0.07, 0.01 in r²SCAN+rVV10, roughly, and 0.00, 0.09, 0.10, 0.11 on PET-MAD."}}, "r²SCAN+rVV10_structure": {"formula": "O96Zr24Hf24W45", "cell_A": [[5.247, 5.035, 0.0], [-5.242, 10.07, 0.0], [2.665, -1.507, 30.047]], "only_these_atoms_are_printed": "those from 0.7 Å inside the outermost cations' planes to 3.7 Å outside", "atoms_x_y_z_A": "W 1.20 6.13 -3.04; W -0.96 13.14 -2.99; W -1.92 9.11 -2.96; W 0.13 2.20 -2.90; W 2.09 9.99 -2.87; O -4.67 10.56 -1.73; O 0.77 3.28 -1.20; O 1.44 5.96 -1.18; O -1.33 13.58 -1.16; O 1.52 9.29 -1.11; O -1.78 9.06 -1.07; Hf 0.00 4.93 -0.04; Zr 2.28 7.56 -0.03; Hf -0.15 9.95 -0.02; Zr -2.68 7.54 0.02; Zr 2.41 2.63 0.03; Hf 5.04 4.98 0.05; O 0.75 11.66 0.56; O -1.78 5.88 0.57; O -1.84 11.05 0.65; O 3.40 5.98 0.68; O -3.17 6.95 17.31; Zr -2.58 5.09 17.41; Hf 0.19 12.63 17.42; Hf 0.20 2.74 17.52; Zr 2.82 5.03 17.54; Zr -2.49 10.05 17.60; Hf 0.22 7.73 17.60; O -0.42 10.67 17.68; O -3.02 12.12 17.71; O 2.15 6.98 17.73; O -0.66 5.91 17.80; O 4.57 6.12 18.34; W 0.01 10.10 19.57; W 2.28 2.80 19.60; W 3.08 7.01 19.64; W -0.91 5.88 19.75; W -4.13 8.90 19.88; W 0.32 1.26 20.45; W 2.42 9.34 20.46; W -1.64 8.33 20.46; W 1.48 5.20 20.51; W -0.67 12.34 20.60"}}, "run_times": ["r²SCAN+rVV10 relaxation of the film's bulk crystal in VASP (12 atoms): 974 s on 32 vCPUs (AMD EPYC).", "r²SCAN+rVV10, PBEsol, LDA, RPBE, TASK band edges of the film's bulk crystal in VASP (12 atoms): 110 s on 32 vCPUs (AMD EPYC).", "HSE06 band edges of the film's bulk crystal in VASP (12 atoms): 2,856 s on 32 vCPUs (AMD EPYC).", "r²SCAN+rVV10 Berry phases and PBEsol optical permittivity of the film's bulk crystal in VASP (12 atoms): 1,084 s on 32 vCPUs (AMD EPYC).", "r²SCAN+rVV10 relaxation of an electrode's bulk crystal in VASP (2 atoms): 181 s on 16 vCPUs (AMD EPYC).", "search for an interface's structure with the learned potential PET-MAD, 2 runs (117 atoms): 600 to 708 s each on 32 vCPUs (Intel Xeon).", "first relaxation of a capacitor with the learned potential PET-MAD, 8 runs (153 to 189 atoms): 18 to 29 s each on 8 vCPUs (AMD EPYC).", "r²SCAN+rVV10 relaxation of a capacitor in VASP, with steps from PET-MAD, 9 runs (153 to 189 atoms): 2,802 to 10,350 s each on 32 vCPUs (AMD EPYC, Intel Xeon).", "r²SCAN+rVV10 single point of a capacitor in VASP, with Bader charges by critic2 (189 atoms): 1,776 s on 32 vCPUs (AMD EPYC).", "PBEsol, LDA, RPBE single points of a capacitor in VASP (189 atoms): 1,778 s on 32 vCPUs (Intel Xeon).", "PBEsol single point of a capacitor in VASP (189 atoms): 1,434 s on 32 vCPUs (AMD EPYC).", "r²SCAN+rVV10 single point of a capacitor with spin in VASP (189 atoms): 5,053 s on 32 vCPUs (AMD EPYC).", "TASK single point of a capacitor in VASP (189 atoms): 1,892 s on 32 vCPUs (Intel Xeon).", "r²SCAN+rVV10 band edges and Berry phase of a crystal that repeats the film's middle in VASP (12 atoms): 90 s on 32 vCPUs (AMD EPYC)."]}